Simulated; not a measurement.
{"material": "AlN with Li on 8.33% of the cation sites and Hf on 16.7% of the cation sites, stress-free", "wanted": "its permittivity, stiffness and piezoelectric constants", "series": ["AlN with 4 Li on cation sites and 8 X on cation sites, in a cell of 48 formula units, stress-free: the element X changes", "AlN with n Li on cation sites and 2n Hf on cation sites, in a cell of 48 formula units, stress-free: the number n changes"], "method": "Plane-wave PAW DFT in our DFT code, at 0 K, in a neutral periodic cell of 48 formula units, Al36Hf8Li4N48, with a smooth cutoff centred at 570 eV (510 in HSE06). Structures were searched with the learned potential PET-MAD, and relaxed on the forces of r²SCAN+rVV10. The cations are in one fixed quasi-random arrangement. The cell's a and c are relaxed, and it keeps its hexagonal shape. Values in r²SCAN, PBEsol, LDA and HSE06 are each relaxed again in that functional, on its own lattice. Gaps are between the last filled and the first empty level on four k-points that include Γ, after a search for lower electronic states. Optical permittivities and Born charges are by perturbation theory, on k-points that our DFT code refines. The ions' harmonic response, the stiffness and the Berry phases are by finite differences on the k-point (¼, ¼, ¼), and in HSE06 on those four points.", "definitions": "Permittivities are relative and at fixed strain, stiffnesses are at fixed field, and piezoelectric constants are the proper ones. All are those of one domain, with no part from moving walls, hopping defects or a change of phase. Axis 3 is c, from a cation to the anion that it bonds along c, and the tensors are averaged about it. d33f = e33/C33 and e31f = e31 − e33·C13/C33 are a clamped film's, kt² = e33²/(e33² + ε₀·ε33·C33), and the sound speed is the longitudinal one at open circuit. The effective polar frequency is that at which one vibration with all the Born charges' strength would give the ions' part of the permittivity. The shifts are means along axis 3, for a field or a strain along it, and linearity is tested only there. Coordinations are Hoppe's effective ones.", "known_errors": ["Mean errors of r²SCAN+rVV10 against measurements at room temperature, with marks that were set beforehand: undoped wurtzites' stiffness, 5% on 15 values (mark 10%); undoped wurtzites' piezoelectric constants, 17% on 6 values (mark 20%); undoped wurtzites' static permittivity, 8% on 5 values (mark 15%); AlScN's stiffness, 5% on 14 values (mark 10%) and 8% on 6 changes with doping (mark 50%); AlScN's piezoelectric constants e, 10% on 11 values (mark 20%) and 22% on 2 changes with doping (mark 50%); AlScN's piezoelectric constants d, 13% on 7 values (mark 30%); d33 in wurtzite alloys other than AlScN, 57% on 4 values (mark 30%), which misses; their gain in d33, 37% on 6 changes with doping (mark 50%); AlN alloys' coupling, 36% on 7 values (mark 30%) and 65% on 2 changes with doping (mark 50%), which misses; AlN alloys' sound speed, 6% on 5 values (mark 7%) and 20% on 3 changes with doping (mark 50%); AlN alloys' static permittivity, 19% on 8 values (mark 20%); wurtzites' optical permittivity, 12% on 11 values (mark 10%) and 37% on 5 changes with doping (mark 50%), which misses.", "For AlN and its alloys alone, the sizes were off by these amounts: static permittivity −35 to +15% (9 values); constants e −13 to +24% (14 values); constants d −22 to +28% (9 values); coupling −4 to +94% (7 values); stiffness −16 to +14% (19 values); optical permittivity −6 to −3% (3 values).", "Most alloys' measured values are films' or resonators', and laboratories differ by up to about half, so that error may not all be the method's. Strained films, GaN's piezoelectric constants and hosts other than AlN, GaN and ZnO weren't checked against measurements.", "Against denser k-meshes, in three alloys, the semilocal permittivities, stiffnesses and e33 moved by 0.2% at most, and the shears' e by under 2%.", "In 8 polar cells VASP, along our DFT code's patterns of shifts, differed on average by 12.6% in the ions' part of ε33, 1.2% in e33 and 0.3% in C33.", "In 12 nitride alloys, the standard deviation between two or three quasi-random arrangements was 0 to 8% in e33, 1 to 12% in d33f and 0 to 5% in ε33."], "phases": {"wurtzite": {"static_permittivity_33": {"r²SCAN+rVV10": 11.72, "r²SCAN": 11.67, "PBEsol": 12.6, "LDA": 12.43, "HSE06": 11.8}, "static_permittivity_11": {"r²SCAN+rVV10": 9.13, "r²SCAN": 9.15, "PBEsol": 9.74, "LDA": 9.55, "HSE06": 9.07}, "optical_permittivity_33": {"r²SCAN+rVV10": 4.99, "r²SCAN": 4.97, "PBEsol": 5.49, "LDA": 5.42, "HSE06": 4.81}, "optical_permittivity_11": {"r²SCAN+rVV10": 4.77, "r²SCAN": 4.74, "PBEsol": 5.2, "LDA": 5.14, "HSE06": 4.6}, "e33_C_per_m2": {"r²SCAN+rVV10": 2.38, "r²SCAN": 2.28, "PBEsol": 2.5, "LDA": 2.62, "HSE06": 2.42}, "e31_C_per_m2": {"r²SCAN+rVV10": -0.63, "r²SCAN": -0.6, "PBEsol": -0.65, "LDA": -0.68, "HSE06": -0.61}, "e15_C_per_m2": {"r²SCAN+rVV10": -0.37, "r²SCAN": -0.35, "PBEsol": -0.4, "LDA": -0.41, "HSE06": -0.37}, "d33_pm_per_V": {"r²SCAN+rVV10": 16.1, "r²SCAN": 15.0, "PBEsol": 20.0, "LDA": 20.8, "HSE06": 16.9}, "d31_pm_per_V": {"r²SCAN+rVV10": -5.8, "r²SCAN": -5.4, "PBEsol": -7.2, "LDA": -7.5, "HSE06": -6.0}, "d15_pm_per_V": {"r²SCAN+rVV10": -3.9, "r²SCAN": -3.6, "PBEsol": -4.5, "LDA": -4.4, "HSE06": -3.7}, "d33f_pm_per_V": {"r²SCAN+rVV10": 10.17, "r²SCAN": 9.69, "PBEsol": 11.9, "LDA": 12.12, "HSE06": 10.6}, "e31f_C_per_m2": {"r²SCAN+rVV10": -1.85, "r²SCAN": -1.73, "PBEsol": -2.05, "LDA": -2.2, "HSE06": -1.88}, "thickness_coupling_kt2_percent": {"r²SCAN+rVV10": 18.9, "r²SCAN": 17.6, "PBEsol": 21.0, "LDA": 22.4, "HSE06": 19.7}, "C33_GPa": {"r²SCAN+rVV10": 234, "r²SCAN": 235, "PBEsol": 210, "LDA": 217, "HSE06": 228}, "C11_GPa": {"r²SCAN+rVV10": 313, "r²SCAN": 312, "PBEsol": 291, "LDA": 304, "HSE06": 311}, "C12_GPa": {"r²SCAN+rVV10": 130, "r²SCAN": 127, "PBEsol": 126, "LDA": 134, "HSE06": 129}, "C13_GPa": {"r²SCAN+rVV10": 120, "r²SCAN": 117, "PBEsol": 118, "LDA": 125, "HSE06": 120}, "C44_GPa": {"r²SCAN+rVV10": 97, "r²SCAN": 97, "PBEsol": 89, "LDA": 93, "HSE06": 98}, "sound_speed_along_c_km_per_s": {"r²SCAN+rVV10": 7.73, "r²SCAN": 7.72, "PBEsol": 7.44, "LDA": 7.53, "HSE06": 7.68}, "gap_eV": {"r²SCAN+rVV10": 1.98, "r²SCAN": 1.99, "PBEsol": 1.65, "LDA": 1.64, "HSE06": 2.78}, "lattice_constants_A": {"r²SCAN+rVV10": [3.208, 4.992], "r²SCAN": [3.212, 5.006], "PBEsol": [3.215, 4.989], "LDA": [3.191, 4.941], "HSE06": [3.212, 4.987]}, "what_explains_them_in_r²SCAN+rVV10": {"c_over_a": 1.556, "mean_u": 0.3887, "least_and_most_buckling_of_a_column_A": [0.36, 0.7], "volume_per_cation_site_A3": 22.24, "density_g_per_cm3": 4.821, "by_element": {"Al": {"coordination": 3.9, "bond_A": 1.896, "bader_charge_e": 2.5, "born_charge_11_33_e": [2.61, 2.75], "shift_against_N_pm_per_MV_per_cm": 0.24, "shift_against_N_pm_per_percent_of_strain": 0.95}, "Hf": {"coordination": 4.0, "bond_A": 2.04, "bader_charge_e": 2.33, "born_charge_11_33_e": [3.6, 4.05], "shift_against_N_pm_per_MV_per_cm": 0.44, "shift_against_N_pm_per_percent_of_strain": 2.75}, "Li": {"coordination": 3.8, "bond_A": 2.073, "bader_charge_e": 0.88, "born_charge_11_33_e": [0.91, 1.04], "shift_against_N_pm_per_MV_per_cm": 0.43, "shift_against_N_pm_per_percent_of_strain": 0.98}, "N": {"coordination": 3.8, "bond_A": 1.924, "bader_charge_e": -2.33, "born_charge_11_33_e": [-2.63, -2.82]}}, "largest_shear_stress_that_the_held_shape_leaves_GPa": 0.9, "effective_polar_frequency_11_33_per_cm": [604, 521], "ions'_part_of_the_permittivity_33": {"linear": 6.72, "between fields of ±1 MV/cm": 6.72}, "with_the_ions_clamped": {"e33_C_per_m2": -0.46, "C33_GPa": 417}, "ions'_part_of_e33_C_per_m2": {"linear": 2.84, "between strains of ±0.5%": 2.84}}}}, "changes": {"from": "AlN, stress-free", "the wurtzite phase's static permittivity along c": {"r²SCAN+rVV10": 2.57, "r²SCAN": 2.5, "PBEsol": 2.81, "LDA": 2.9, "HSE06": 2.65, "methods_agree_on_the_sign": "yes"}, "the wurtzite phase's e33, in C/m²": {"r²SCAN+rVV10": 0.87, "r²SCAN": 0.82, "PBEsol": 0.91, "LDA": 0.98, "HSE06": 0.89, "methods_agree_on_the_sign": "yes"}, "the wurtzite phase's d33 with its plane clamped, in pm/V": {"r²SCAN+rVV10": 6.25, "r²SCAN": 5.88, "PBEsol": 7.42, "LDA": 7.69, "HSE06": 6.58, "methods_agree_on_the_sign": "yes"}, "the wurtzite phase's thickness coupling kt², in %": {"r²SCAN+rVV10": 12.1, "r²SCAN": 11.2, "PBEsol": 13.4, "LDA": 14.5, "HSE06": 12.6, "methods_agree_on_the_sign": "yes"}, "the wurtzite phase's C33, in GPa": {"r²SCAN+rVV10": -150, "r²SCAN": -149, "PBEsol": -144, "LDA": -154, "HSE06": -153, "methods_agree_on_the_sign": "yes"}}, "r²SCAN+rVV10_structure_of_the_wurtzite_phase": {"cell_A": [[9.623, 0.0, 0.0], [0.0, 11.112, 0.0], [0.0, 0.0, 9.984]], "fractional_positions": {"Al": "0.9989 0.0025 0.0037; 0.1595 0.2519 0.0004; 0.0002 0.1619 0.2538; 0.1614 0.4124 0.2462; 0.9925 0.0015 0.5031; 0.1569 0.2551 0.5088; 0.0007 0.1681 0.7506; 0.1599 0.4146 0.7498; 0.0007 0.4964 0.9947; 0.0031 0.6738 0.2518; 0.1565 0.9124 0.2555; 0.9952 0.5020 0.5059; 0.1610 0.7507 0.5138; 0.9930 0.6658 0.7453; 0.1611 0.9185 0.7428; 0.3273 0.1762 0.2561; 0.5037 0.4147 0.2555; 0.5055 0.2503 0.5076; 0.3300 0.5007 0.0183; 0.5030 0.7389 0.0027; 0.5079 0.9116 0.2582; 0.5084 0.7471 0.5048; 0.5007 0.9084 0.7385; 0.8401 0.2481 0.9995; 0.6699 0.1625 0.2612; 0.6750 0.9977 0.5060; 0.8355 0.2491 0.5070; 0.6744 0.1639 0.7433; 0.8369 0.4157 0.7523; 0.6685 0.5072 0.9996; 0.8342 0.7410 0.0088; 0.8378 0.9102 0.2552; 0.6748 0.5084 0.5022; 0.8303 0.7471 0.4974; 0.6722 0.6738 0.7470; 0.8412 0.9118 0.7445", "Hf": "0.1655 0.7432 0.9848; 0.3335 0.9952 0.0095; 0.5031 0.2526 0.9972; 0.3318 0.0010 0.4924; 0.4954 0.4249 0.7373; 0.3262 0.5087 0.4712; 0.6738 0.9870 0.9964; 0.8337 0.4191 0.2450", "Li": "0.3250 0.1669 0.7444; 0.3401 0.6831 0.2422; 0.3338 0.6705 0.7386; 0.6605 0.6758 0.2494", "N": "0.9986 0.0017 0.1937; 0.1589 0.2480 0.1926; 0.9969 0.1654 0.4437; 0.1430 0.4125 0.4345; 0.9974 0.0050 0.6922; 0.1492 0.2565 0.6929; 0.9988 0.1656 0.9439; 0.1672 0.4158 0.9454; 0.0103 0.5078 0.1842; 0.1547 0.7600 0.1857; 0.0002 0.6641 0.4449; 0.1488 0.9136 0.4447; 0.9963 0.5000 0.6953; 0.1470 0.7572 0.7033; 0.9856 0.6535 0.9358; 0.1575 0.9268 0.9358; 0.3296 0.0055 0.2213; 0.5042 0.2449 0.2043; 0.3312 0.1860 0.4466; 0.5167 0.4144 0.4502; 0.3323 0.9861 0.6917; 0.5150 0.2479 0.6974; 0.3246 0.1695 0.9586; 0.4978 0.4282 0.9452; 0.3333 0.4792 0.2093; 0.5031 0.7721 0.1773; 0.3309 0.6878 0.4559; 0.5158 0.9162 0.4466; 0.3135 0.4900 0.6734; 0.5165 0.7521 0.6904; 0.3429 0.6542 0.9537; 0.4992 0.9072 0.9281; 0.6712 0.0025 0.2015; 0.8332 0.2385 0.1914; 0.6699 0.1649 0.4506; 0.8325 0.4150 0.4508; 0.6730 0.9984 0.6989; 0.8347 0.2506 0.6962; 0.6807 0.1646 0.9375; 0.8326 0.4125 0.9484; 0.6567 0.4889 0.1834; 0.8466 0.7551 0.1920; 0.6692 0.6654 0.4520; 0.8342 0.9160 0.4454; 0.6819 0.5063 0.6941; 0.8359 0.7516 0.6892; 0.6720 0.6665 0.9401; 0.8507 0.9054 0.9378"}}, "run_times": ["one phase's search with PET-MAD, and its r²SCAN+rVV10 relaxations in our DFT code, 2 runs (96 atoms): 215 to 354 s each on 8 vCPUs (AMD EPYC, Intel Xeon).", "r²SCAN+rVV10 relaxations and responses to fields and strains, for 1 phase, in our DFT code (96 atoms): 743 s on 16 vCPUs (AMD EPYC).", "the phases relaxed again in r²SCAN, in our DFT code, with steps from PET-MAD (96 atoms): 63 s on 8 vCPUs (AMD EPYC).", "r²SCAN relaxations and responses to fields and strains, for 1 phase, in our DFT code (96 atoms): 542 s on 16 vCPUs (AMD EPYC).", "the phases relaxed again in PBEsol, in our DFT code, with steps from PET-MAD (96 atoms): 100 s on 8 vCPUs (Intel Xeon).", "PBEsol relaxations and responses to fields and strains, for 1 phase, in our DFT code (96 atoms): 811 s on 16 vCPUs (Intel Xeon 6975P-C).", "the phases relaxed again in LDA, in our DFT code, with steps from PET-MAD (96 atoms): 65 s on 8 vCPUs (Intel Xeon).", "LDA relaxations and responses to fields and strains, for 1 phase, in our DFT code (96 atoms): 661 s on 16 vCPUs (Intel Xeon).", "HSE06 relaxations and responses to fields and strains, for 1 phase, in our DFT code (96 atoms): 7,778 s on 16 vCPUs (Intel Xeon)."]}